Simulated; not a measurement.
{"formula": "Cs8Ag2HgO", "space_group": "P-1", "property": "Bader charges", "method": {"name": "r²SCAN, with Bader's analysis of the density", "program": "our DFT code", "known_error": "In our tests on over 100 crystals, our DFT code's and VASP's mean charges of an element differed by 0.01 e in the median, and by about 0.3 e at most, in perchlorates, where our DFT code's match a calculation with all the electrons."}, "notes": ["Sites are numbered by element in the order of the structure's list, and are given only where an element's atoms differ by 0.05 e or more.", "A Bader charge is not an oxidation state: in a salt it's usually smaller, and in an alloy it also counts how the atoms share the space.", "Our own script averages the atoms' charges, and gives any maximum of the density on a bond between two like atoms of a non-metal or metalloid to those atoms.", "The values leave out spin–orbit coupling.", "The remaining notes are on the crystal's structure and ground state.", "r²SCAN can give a metal moments that are too large, or that the real one lacks, and can choose the wrong order."], "caution": "Some of these results are doubtful; see the notes after them.", "structure": {"cell": {"a": 8.154, "b": 8.785, "c": 9.752, "alpha": 91.48, "beta": 98.61, "gamma": 95.89}, "sites": [["Cs", "2i", 0.1506, 0.7329, 0.423], ["Cs", "2i", 0.2175, 0.1923, 0.3371], ["Cs", "2i", 0.2566, 0.0769, 0.7293], ["Cs", "2i", 0.2873, 0.6248, 0.9842], ["Ag", "2i", 0.4442, 0.4722, 0.6283], ["Hg", "1a", 0, 0, 0], ["O", "1b", 0, 0, 0.5]], "relaxed_in": "r²SCAN", "starting_structure": "a calculated one from the Alexandria database"}, "values": {"mean_charges_e": null}, "ground_state": {"method": "r²SCAN", "program": "our DFT code", "energy_above_hull_meV_per_atom": 75, "magnetic_order": "antiferromagnetic"}, "notes_on_the_results": {"notes": ["A run for this analysis departs from the ground state's: a moment differs by 0.17 μB. So one of the two isn't converged, or they are in different states. For that reason its figures, which follow, don't count as the crystal's values.", "Bader charges, in e, as each element's mean: Cs +0.55, Ag −0.91, Hg −1.11 and O −1.46.", "The density has maxima away from the nuclei, whose 0.02 electrons per formula unit belong to no atom.", "Where an element's atoms differ, their charges by site are: Cs1 +0.59, Cs2 +0.58, Cs3 +0.56 and Cs4 +0.49.", "The atoms' regions have mean volumes, in Å³, of: Cs 57.1, Ag 59.8, Hg 87.9 and O 20.1.", "The remaining notes are on the crystal's structure and ground state.", "Spin–orbit coupling takes the ground state's density of states at the Fermi level from 0.27 to 0.07 per eV per atom."]}, "run_times": {"this_property": ["Our DFT code, r²SCAN single point with Bader charges, 2 runs (24 atoms, 90 k-points, spin-polarised): 13 to 16 min each on 16 vCPUs (Intel Xeon)."]}}